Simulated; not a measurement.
{"formula": "Sc4TiO4Se4", "space_group": "C2/m", "property": "spin–orbit splittings at the band edges", "method": {"name": "r²SCAN with spin–orbit coupling", "program": "dft", "known_error": "In our tests on 11 semiconductors with no atom heavier than tellurium, r²SCAN's split-off energies were typically 5% under the measured ones (in Carrier and Wei, arXiv:cond-mat/0403409), while its gaps are usually too narrow, and its spin splittings have had only one test against measurement (Sakano et al., arXiv:1205.3005)."}, "notes": ["The bands, and so the gap, were made self-consistent with spin–orbit coupling, with no atom moved.", "The crystal has an inversion, which with time reversal keeps every level twofold, so no band's spins are split.", "Coordinates of k are in the reciprocal axes of the conventional cell."], "caution": "The crystal's structure or ground state is in some doubt; see the notes after the results.", "values": {"r²SCAN_gap_without_the_coupling_eV": 0.21, "r²SCAN_gap_with_the_coupling_eV": 0.21, "valence_top_at": "zone-boundary point k = (1, 0, −0.5)", "conduction_bottom_at": "Γ", "valence_spin_splitting_meV": 0, "valence_spin_splitting_coefficient_α_eV_Å": 0, "conduction_spin_splitting_meV": 0, "conduction_spin_splitting_coefficient_α_eV_Å": 0}, "structure": {"cell": {"a": 14.874, "b": 3.518, "c": 9.244, "beta": 117.34}, "sites": [["Sc", "4i", 0.2201, 0, 0.3354], ["Sc", "4i", 0.4705, 0, 0.6617], ["Ti", "2a", 0, 0, 0], ["O", "4i", 0.0542, 0, 0.2337], ["O", "4i", 0.3157, 0, 0.5876], ["Se", "4i", 0.1167, 0, 0.6348], ["Se", "4i", 0.3694, 0, 0.9836]], "relaxed_in": "r²SCAN", "starting_structure": "a calculated one from the Open Quantum Materials Database"}, "ground_state": {"method": "r²SCAN", "program": "dft", "energy_above_hull_meV_per_atom": 47, "magnetic_order": "none"}, "notes_on_the_results": {"notes": ["Without the coupling, neither edge is a threefold level that lies clear of the other bands, so no split-off energy is given.", "The remaining notes are on the crystal's structure and ground state.", "In r²SCAN, a gap as narrow as this crystal's is often half the real one, or less."]}, "run_times": {"this_property": ["r²SCAN+SOC single point with band energies (13 atoms, 81 k-points, with a search for the band edges over many further k-points): 22 s on 16 vCPUs (AMD EPYC)."]}}